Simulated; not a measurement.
{"formula": "Tl5Te2I", "space_group": "I4/mcm", "property": "electric field gradients and quadrupole couplings", "method": {"name": "r²SCAN+rVV10", "program": "dft", "known_error": "In our tests on 74 crystals, 83 quadrupole couplings of various elements lay typically 10% from the measured ones, and within 25% four times in five, though small ones can be far off."}, "notes": ["The gradients are for atoms at rest. Vzz is the tensor's principal value of largest size. A coupling is the size of eQVzz/h, for the isotope's tabulated quadrupole moment Q (Stone, IAEA, INDC(NDS)-0833, 2021). A site's number counts its element's sites in the structure's order.", "Spin–orbit coupling is left out, which can move the gradients at and beside Tl, Te and I. In our tests it moved some heavy elements' by next to nothing, and Bi's in Bi₂Se₃ by over half.", "We haven't compared a gradient at Tl1 and Tl2 with measurement, so the known error doesn't cover it.", "The remaining notes are on the crystal's structure and ground state.", "The ground state's two gaps alone don't show whether spin–orbit coupling has inverted the bands.", "Without spin–orbit coupling, a narrow gap in r²SCAN+rVV10 of a compound of Sb, Te, Hg or Tl can be too wide as well as too narrow.", "With spin–orbit coupling a gap in r²SCAN+rVV10 is usually too narrow, unless the bands are inverted, so it needn't be nearer the real one than the gap without."], "values": {"sites": {"Tl1": {"Vzz_1e21_V_per_m2": 8.24, "asymmetry": 0.0}, "Tl2": {"Vzz_1e21_V_per_m2": -12.5, "asymmetry": 0.65}, "Te": {"Vzz_1e21_V_per_m2": 5.32, "asymmetry": 0.05}, "I": {"Vzz_1e21_V_per_m2": 4.38, "asymmetry": 0.0, "Vzz_axis": "along c (towards a neighbouring Tl)", "isotope": "127I", "quadrupole_coupling_size_MHz": 72.8, "highest_NQR_line_MHz": 21.8}}}, "structure": {"cell": {"a": 9.049, "c": 13.407}, "sites": [["Tl", "4c", 0, 0, 0], ["Tl", "16l", 0.1443, 0.6443, 0.1494], ["Te", "8h", 0.3409, 0.8409, 0], ["I", "4a", 0, 0, 0.25]], "relaxed_in": "r²SCAN+rVV10", "starting_structure": "a calculated one, made by putting other elements into a structure from the Materials Project or the Crystallography Open Database and relaxing it with the learned potential PET-OMat"}, "ground_state": {"method": "r²SCAN+rVV10", "program": "dft", "energy_above_hull_meV_per_atom": 0, "magnetic_order": "none"}, "notes_on_the_results": {"notes": ["By Löwdin's projections, I's p orbital along the axis of Vzz holds 1.68 electrons, and the two across it 1.74 each on average. These counts move charge from anions to cations, so they compare only between sites with like neighbours, and to about 0.03 electron. In our tests an imbalance of under 0.2 electron followed the gradient poorly."]}, "run_times": {"this_property": ["r²SCAN+rVV10 single point with electric field gradients (16 atoms, 75 k-points): 47 s on 4 vCPUs (Intel Xeon).", "r²SCAN+rVV10 single point (16 atoms, 75 k-points): 58 s on 4 vCPUs (Intel Xeon).", "Together these used 7.0 vCPU-minutes."]}}